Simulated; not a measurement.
{"series": "added O (1/2 for each (1×1) cell), on bare bcc (110) faces of the class: metal", "what_changes": "the material, and with it the slab's cell and thickness", "about": "These values are gathered from the members' own records, and the series may have further members that aren't given here. A pair of members is compared in the methods that have both. The methods disagree on it if two put it in opposite orders, each by more than any stated margin, and it's otherwise too close to tell if one is within that margin. Signs are counted likewise. A percentage is null where the mean size is within the margin. Agreement between methods doesn't show that they're right.", "quantities": [{"quantity": "the mean energy of 1/2 O₂(g) → O(surface), in eV", "methods_and_checks": ["r²SCAN+rVV10, on the lowest structures that a search on learned potentials and DFT's relaxations found. A mean or a change counts from the starting surface. RPBE and rev-vdW-DF2 are single points on the r²SCAN+rVV10 structures and lattice, and of those only rev-vdW-DF2 has dispersion. The cell keeps the untreated lattice, so a modified layer can be strained. Energies have no zero-point, thermal or spin–orbit terms, and none is a barrier. Against measurements, r²SCAN+rVV10 overbound atoms on metals by a mean 12% of their bonds (28% for halogens), where RPBE erred by 5%, and its shifts of levels were off by 38%. Both missed our marks."], "members": [{"member": "bare Nb(110), at 6.5 per nm²", "note": "The added atoms lie on the surface, and break none of its back bonds.", "r²SCAN+rVV10": -5.18, "RPBE": -4.41, "rev-vdW-DF2": -4.92}, {"member": "bare Ta(110), at 6.5 per nm²", "note": "The added atoms lie on the surface, and break none of its back bonds.", "r²SCAN+rVV10": -5.32, "RPBE": -4.53, "rev-vdW-DF2": -5.02}, {"member": "bare W(110), at 7.1 per nm²", "note": "The added atoms lie on the surface, and break none of its back bonds.", "r²SCAN+rVV10": -4.53, "RPBE": -3.82, "rev-vdW-DF2": -4.34}], "agreement": {"margin": 0.03, "all methods": {"on_each_member's_sign": {"agree": 3, "disagree": 0}, "on_each_pair's_order": {"agree": 3, "disagree": 0}}, "RPBE against r²SCAN+rVV10": {"on_each_member's_sign": {"agree": 3, "disagree": 0}, "on_each_pair's_order": {"agree": 3, "disagree": 0}, "mean_difference": 0.757, "mean_absolute_difference_as_percent_of_the_mean_size": 15.1, "mean_absolute_difference_in_changes_between_members_as_percent_of_their_mean_size": 10.1}, "rev-vdW-DF2 against r²SCAN+rVV10": {"on_each_member's_sign": {"agree": 3, "disagree": 0}, "on_each_pair's_order": {"agree": 3, "disagree": 0}, "mean_difference": 0.25, "mean_absolute_difference_as_percent_of_the_mean_size": 5.0, "mean_absolute_difference_in_changes_between_members_as_percent_of_their_mean_size": 13.9}}}, {"quantity": "the change of the work function, in eV", "methods_and_checks": ["r²SCAN+rVV10, on the lowest structures that a search on learned potentials and DFT's relaxations found. A mean or a change counts from the starting surface. RPBE and rev-vdW-DF2 are single points on the r²SCAN+rVV10 structures and lattice, and of those only rev-vdW-DF2 has dispersion. The cell keeps the untreated lattice, so a modified layer can be strained. Energies have no zero-point, thermal or spin–orbit terms, and none is a barrier. Against measurements, r²SCAN+rVV10 overbound atoms on metals by a mean 12% of their bonds (28% for halogens), where RPBE erred by 5%, and its shifts of levels were off by 38%. Both missed our marks."], "members": [{"member": "bare Nb(110), at 6.5 per nm²", "r²SCAN+rVV10": -0.54, "RPBE": -0.45, "rev-vdW-DF2": -0.33}, {"member": "bare Ta(110), at 6.5 per nm²", "r²SCAN+rVV10": -0.47, "RPBE": -0.42, "rev-vdW-DF2": -0.29}, {"member": "bare W(110), at 7.1 per nm²", "r²SCAN+rVV10": 0.2, "RPBE": 0.21, "rev-vdW-DF2": 0.28}], "agreement": {"margin": 0.03, "all methods": {"on_each_member's_sign": {"agree": 3, "disagree": 0}, "on_each_pair's_order": {"agree": 2, "disagree": 0, "too_close_to_tell": 1}}, "RPBE against r²SCAN+rVV10": {"on_each_member's_sign": {"agree": 3, "disagree": 0}, "on_each_pair's_order": {"agree": 2, "disagree": 0, "too_close_to_tell": 1}, "mean_difference": 0.05, "mean_absolute_difference_as_percent_of_the_mean_size": 12.4, "mean_absolute_difference_in_changes_between_members_as_percent_of_their_mean_size": 10.8}, "rev-vdW-DF2 against r²SCAN+rVV10": {"on_each_member's_sign": {"agree": 3, "disagree": 0}, "on_each_pair's_order": {"agree": 3, "disagree": 0}, "mean_difference": 0.157, "mean_absolute_difference_as_percent_of_the_mean_size": 38.8, "mean_absolute_difference_in_changes_between_members_as_percent_of_their_mean_size": 17.6}}}]}